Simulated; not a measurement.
{"formula": "CaCO3", "space_group": "R-3c", "property": "the elastic constants, and the bulk, shear and Young's moduli, in a hybrid", "method": {"name": "small strains in a hybrid, starting from the crystal as relaxed in B3LYP", "program": "dft", "run_in": "B3LYP", "as_run": ["The DFT code strained the relaxed crystal in B3LYP. Its stresses are corrected for a coarse k-mesh by runs of r²SCAN."], "by_quantity": ["bulk modulus: B3LYP, Hill's mean"], "in_general": "The crystal is strained slightly along each independent direction, in the hybrid that relaxed it and its own magnetic order. Each cell's atoms are relaxed on a coarse k-mesh, and r²SCAN's change of stress on a fine one corrects for that, except in a magnetic or correlated insulator, or where a strain nearly closes r²SCAN's gap. The moduli are Hill's means at 0 K. The DFT code relaxes the crystal and each strained cell's atoms, and gives the stresses. Our own scripts combine them and fit the constants."}, "notes": ["The DFT code strained the relaxed crystal in B3LYP. Its stresses are corrected for a coarse k-mesh by runs of r²SCAN."], "values": {"bulk_modulus_in_GPa": 77, "shear_modulus_in_GPa": 34, "Young's_modulus_in_GPa": 90}, "structure": {"cell": {"a": 5.033, "c": 17.256}, "sites": [["Ca", "6b", 0, 0, 0], ["C", "6a", 0, 0, 0.25], ["O", "18e", 0.2553, 0, 0.25]], "relaxed_in": "B3LYP", "starting_structure": "a measured one from the Crystallography Open Database"}, "notes_on_the_results": {"notes": ["Elastic constants in GPa (atoms relaxed under strains of about 1%, x along a and y in the plane of a and b): C₁₁ = 153, C₁₂ = 58.4, C₁₃ = 53.2, C₃₃ = 86.9, C₄₄ = 34.4, C₁₄ = 18.5.", "A polycrystal, by Hill's mean: bulk modulus 77.0 GPa, shear modulus 34.3 GPa, Young's modulus 89.6 GPa, Poisson's ratio 0.31.", "Held at the hybrid's lattice and not its own, and with its atoms relaxed, r²SCAN gives a bulk modulus of 72.7 GPa and a shear modulus of 32.5 GPa."]}, "run_times": {"this_calculation": ["r²SCAN relaxation in a fixed cell for the elastic constants (10 atoms, 196 k-points, 3 steps): 20 s on 4 vCPUs (Intel Xeon).", "r²SCAN relaxation in a fixed cell for the elastic constants, 4 runs (10 atoms, 196 k-points, 5 steps): 11 to 16 s each on 16 vCPUs (Intel Xeon), summing to 57 s.", "B3LYP relaxation in a fixed cell for the elastic constants, 4 runs (10 atoms, 25 k-points): from 34 s (2 steps) to 56 s (4 steps) on 16 vCPUs, summing to 3.0 min.", "r²SCAN single point for the elastic constants, 8 runs (10 atoms): from 4 s (25 k-points) to 11 s (196 k-points) on 4 vCPUs (Intel Xeon), summing to 60 s.", "Together these used 69 vCPU-minutes."]}}